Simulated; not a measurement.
{"formula": "Fe2RhAu", "space_group": "I4/mmm", "property": "optical response and colour of a metal", "method": {"name": "r²SCAN", "program": "dft", "known_error": "In our tests on 21 metals, its reflectance near 633 nm missed the measured one by 4 percentage points in the median, but by 19 to 28 in copper, TiN and AuAl₂, and in an earlier test by 38 in VN."}, "notes": ["The spectrum is that of independent particles, without local fields or spin–orbit coupling. The free electrons' damping isn't calculated, but taken as 0.1 eV. The transitions between bands are smeared by 0.1 eV, and their lifetimes, which would smooth peaks and dips, are left out.", "A reflectance is a flat surface's at normal incidence, and the colour is that of its mirror reflection in daylight. They and ε are means over polarisations. The film is free-standing and has that mean ε, and the sunlight is AM1.5G. The sphere is far smaller than the wavelength, and a value for a range is a mean over photon energy.", "r²SCAN puts the filled d bands of Au too high, so any transitions from them begin too low, in a true metal by some tenths of an eV. These are the figures of the magnetic order that is given, and can change much with that order. The plasma energy and colour can be far off if the moments are false.", "The lowest plasmon is taken as the first energy at which ε₁ rises through zero with an ε₂ under 2, or under 5 if that zero is sharp.", "The remaining notes are on the crystal's structure and ground state.", "r²SCAN puts the magnetic metals Cr, Fe and Co too low in energy beside many of their compounds, so one that has been made can seem unstable, most of all where that element is among its competing phases.", "The magnetic orders were compared without spin–orbit coupling, which is strong on Rh, and can change which is lowest.", "r²SCAN can give a metal moments that are too large, or that the real one lacks, and can choose the wrong order."], "structure": {"cell": {"a": 3.884, "c": 7.434}, "sites": [["Fe", "4d", 0, 0.5, 0.25], ["Rh", "2a", 0, 0, 0], ["Au", "2b", 0, 0, 0.5]], "relaxed_in": "r²SCAN", "starting_structure": "a calculated one from the Alexandria database"}, "values": {"unscreened_plasma_energy_of_free_electrons_eV": 6.07, "least_unscreened_plasma_energy_over_polarisations_eV": 5.97, "polarisation_of_plasmon_and_onset": "none, as they are those of the mean ε", "lowest_plasmon_eV": null, "interband_onset_eV": null, "reflectance_percent": {"450 nm": 55, "550 nm": 61, "633 nm": 64, "650 nm": 64}, "permittivity_at_633_nm": {"ε1": -7.3, "ε2": 29}, "interband_ε2": {"0.5 eV": 41, "0.75 eV": 21, "1 eV": 14, "1.25 eV": 18, "1.5 eV": 30, "2 eV": 27, "3 eV": 16, "5 eV": 5.4}, "plasmonic_quality_−ε1/ε2_at_633_nm": 0.25, "colour_CIELAB": {"L*": 82, "a*": 2, "b*": 5, "C*": 5}, "sunlight_absorbed_by_an_opaque_piece_percent": 37, "daylight_through_a_10_nm_film_percent": 19, "width_of_hyperbolic_range_eV": 0.0, "absorption_of_a_small_sphere_in_water_um2_per_um3": {"400 to 700 nm": 13, "700 to 1350 nm": 5.1}, "mean_interband_ε2_from_800_to_2500_nm": 23}, "ground_state": {"method": "r²SCAN", "program": "dft", "energy_above_hull_meV_per_atom": 94, "magnetic_order": "ferromagnetic"}, "notes_on_the_results": {"notes": ["The free electrons' plasma energy is 6.07 eV (6.1 across c and 6.0 along c). The mean ε₁ first rises through zero at 1.21 eV, but with an ε₂ of 19 that is too damped to count as a plasmon. The mean ε has no plasmon up to 24 eV.", "Up to 8 eV, the mean ε₂ of the transitions between bands has local peaks of 34 at 1.7 eV and 5.3 at 6.8 eV. It is already over 1 at 0.3 eV, the lowest energy that is looked at, so no onset is given.", "At 633 nm, depending on the polarisation, it reflects 66% across c and 61% along c, a contrast of 5 points.", "The absorption of a small sphere of it in water has no strong, clear peak between 0.5 and 5 eV, but rises to 97 μm² per μm³ by 5 eV. The sphere's plasmon needs ε₁ near −3.5 and a small ε₂.", "From 5.91 eV to 6.36 eV, ε₁ is negative for one polarisation and positive for another, and that is the widest of several such stretches. But to count as hyperbolic it has to be larger in size than ε₂ in both, and no such range is 0.05 eV wide. Within that stretch it comes nearest at 6.12 eV, where ε is −0.82 + 4.3i across c and 0.90 + 4.5i along c."]}, "run_times": {"this_property": ["r²SCAN single point with independent-particle optics (4 atoms, 3,888 k-points, 972-point k-mesh for the optics, 73 bands, k·p interpolation between the k-points, spin-polarised): 1.9 min on 4 vCPUs (AMD EPYC)."]}}